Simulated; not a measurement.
{"formula": "PbWO4", "space_group": "I4_1/a", "property": "relaxed structure and ground state", "method": {"name": "vdW-DF3-opt2", "program": "VASP 6.6.1", "in_general": "The crystal is relaxed with density functional theory in VASP, a plane-wave PAW code, using vdW-DF3-opt2, a nonlocal van der Waals functional, with spin. DFT starts from a learned potential's guess (PET-MAD or PET-OMat) where that lies near the starting structure, and from the starting structure too where the guess goes far. A few collinear magnetic orders are tried wherever a moment survives, and the relaxation keeps the starting symmetry unless such an order lowers it. All this is at 0 K, for perfectly ordered crystals, without zero-point energy, spin–orbit coupling or a Hubbard U. VASP gives the energies, forces and stresses, and our own optimiser moves the atoms and the cell, with the stress corrected for the finite cutoff.", "caveats": ["Spin–orbit coupling, which is left out, may narrow this gap. In our tests on 186 insulators with lead, pooled over methods from PBE and r²SCAN to hybrids and G₀W₀, it took 0.3 eV off the gap in the median, and up to 1.4."]}, "structure": {"origin_choice": 2, "cell": {"a": 5.483, "c": 12.041}, "sites": [["Pb", "4a", 0, 0.25, 0.125], ["W", "4b", 0, 0.25, 0.625], ["O", "16f", 0.1434, 0.0175, 0.7078]], "relaxed_in": "vdW-DF3-opt2", "starting_structure": "a measured one from the Crystallography Open Database", "before_relaxation": {"space_group": "I4_1/a", "origin_choice": 2, "cell": {"a": 5.432, "c": 12.048}, "sites": [["Pb", "4a", 0, 0.25, 0.125], ["W", "4b", 0, 0.25, 0.625], ["O", "16f", 0.1416, 0.0158, 0.7092]]}}, "values": {"volume_Å3_per_atom": 15.08, "density_g_per_cm3": 8.35, "formation_energy_eV_per_atom": -2.074, "band_gap_eV": 3.22, "least_direct_gap_eV": 3.33, "magnetic_order": "none"}, "measured": ["Measured at 290 K: a = 5.432 Å and c = 12.048 Å (Chipaux et al., Journal of Alloys and Compounds, 2001; COD 9009813). The relaxed volume is 1.8% larger. In the measured cell, the relaxed fractional coordinates put every atom within 0.03 Å of its measured place."], "notes_on_the_results": {"notes": ["Relaxed PbWO₄: space group I4_1/a, 12 atoms in the primitive cell, 15.08 Å³ per atom, 8.35 g/cm³", "Neighbours: Pb has 8 O (4 at 2.61 and 4 at 2.64 Å) [PbO₈ triangular dodecahedron]. W has 4 O at 1.80 Å [WO₄ tetrahedron]. O has 1 W at 1.80 Å and 2 Pb at 2.61 and 2.64 Å. The shortest Pb–W distance is 3.88 Å.", "Formation energy: −2.074 eV per atom, from fcc Pb (space group Fm-3m), bcc W (space group Im-3m) and O₂ molecules.", "Magnetism: no moments survive from a start with parallel spins.", "Band gap (vdW-DF3-opt2): 3.22 eV, indirect, from a point near k = (0.33, 0.39, 0) to a point near k = (0.48, 0.01, 0). The least direct gap is 3.33 eV, at a point near k = (0.46, 0.01, 0). Spin–orbit coupling, which is left out, may narrow this gap. In our tests on 186 insulators with lead, pooled over methods from PBE and r²SCAN to hybrids and G₀W₀, it took 0.3 eV off the gap in the median, and up to 1.4. Here k is in the reciprocal axes of the conventional cell."]}, "run_times": {"this_calculation": ["VASP, vdW-DF3-opt2 single point (12 atoms, 32 k-points, spin-polarised, light settings): 63 s on 16 vCPUs (AMD EPYC).", "The learned potential PET-OMat, finite-difference Hessian to precondition DFT's relaxation, 2 runs (12 atoms): 9 to 11 s each on 4 vCPUs (AMD EPYC).", "VASP, vdW-DF3-opt2 relaxation, 2 runs (12 atoms): 2.5 min (32 k-points, 4 steps) and 4.4 min (128 k-points, 3 steps) on 16 vCPUs.", "VASP, vdW-DF3-opt2 single point with band energies (12 atoms, 75 k-points, bands at 86 k-points): 3.0 min on 16 vCPUs (AMD EPYC).", "Together these used 2.9 vCPU-hours."]}}